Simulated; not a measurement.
{"formula": "Ta4CoP", "space_group": "P4/mcc", "property": "surface energy and work function", "of": {"face": "(1 1 0)", "termination": "half a plane of CoP, with Ta at 0.76 Å beneath it as cut"}, "method": {"name": "r²SCAN on a slab", "program": "dft", "known_error": "In our r²SCAN tests, work functions were 0.2 eV too low on average and up to 0.7 (37 faces of 16 crystals), and five elements' mean surface energies within 21% of measurement; compounds' are untested."}, "notes": ["The slab has no spin, so any moment that Co would take up at the face is left out.", "The surface stress is rough: in our test on one face of a metal, it went from 0.8 to 1.9 N/m with the mesh and the thickness.", "The cut leaves half of one plane on each side, and a face that ends in a whole plane can have very different values.", "The slab is bare and stoichiometric. A learned potential (PET-OMat) chose its cut and starting positions, from which r²SCAN relaxed it. A reconstruction may have been missed, and no other thickness was tried.", "The values leave out spin–orbit coupling.", "The remaining notes are on the crystal's structure and ground state.", "A real form can lie above another if it is made at high pressure or temperature. DFT can also misrank two forms, as r²SCAN puts rutile above anatase, and hcp Co above bcc.", "r²SCAN puts the magnetic metals Cr, Fe and Co too low in energy beside many of their compounds, so one that has been made can seem unstable, most of all where that element is among its competing phases."], "structure": {"cell": {"a": 6.109, "c": 4.967}, "sites": [["Ta", "8m", 0.1566, 0.3319, 0], ["Co", "2a", 0, 0, 0.25], ["P", "2c", 0.5, 0.5, 0.25]], "relaxed_in": "r²SCAN", "starting_structure": "a calculated one from the Materials Project", "slab": {"atoms": 36, "thickness_A": 13.0, "surface_cell": {"a": 4.97, "b": 8.64, "gamma": 90.0}}}, "values": {"surface_energy_J_per_m2": 3.07, "work_function_eV": 4.22, "tensile_surface_stress_averaged_over_directions_N_per_m": 3.2, "outer_atoms_move_out_from_slab_middle_A": {"Co": -0.2, "P": -0.17}}, "ground_state": {"method": "r²SCAN", "program": "dft", "energy_above_hull_meV_per_atom": 109, "magnetic_order": "none"}, "notes_on_the_results": {"notes": ["The cut breaks 28.0 Ta–Ta (2.91 to 3.30 Å), 18.6 Ta–Co (2.56 Å), 18.6 Ta–P (2.65 Å), 4.7 Co–Co (2.48 Å) and 4.7 P–P (2.48 Å) bonds per nm², for the two new faces together.", "Another cut of this face gives 3.04 J/m², as the mean of its two sides.", "Another cut of this face gives 3.06 J/m², as the mean of its two sides.", "The remaining notes are on the crystal's structure and ground state.", "The crystal lies 109 meV per atom above another structure of this formula, one built by analogy with a form of Ta₄CoNi, in space group I422."]}, "run_times": {"this_property": ["The learned potential PET-OMat, first guess at the structure, which DFT may not use (12 atoms): 12 s on 4 vCPUs (AMD EPYC).", "The learned potential PET-OMat, screening and relaxations of candidate slabs, 3 runs (at most 112 atoms): from 27 s (1 face) to 92 s (13 faces) on 16 vCPUs, summing to 2.5 min.", "r²SCAN relaxation in a fixed cell, 6 runs (cell with vacuum): from 49 s (36 atoms, 36 k-points, 5 steps) to 4.3 min (72 atoms, 24 k-points, 6 steps) on 16 vCPUs (Intel Xeon), summing to 11 min.", "r²SCAN single point, 10 runs: from 12 s (12 atoms, 1,134 k-points) to 3.3 min (72 atoms, 49 k-points, cell with vacuum) on 16 vCPUs, summing to 11 min.", "r²SCAN single point, 2 runs: 23 s (12 atoms, 1,089 k-points) and 48 s (24 atoms, 99 k-points, cell with vacuum) on 16 vCPUs.", "r²SCAN relaxation in a fixed cell (24 atoms, 48 k-points, cell with vacuum, 6 steps): 1.8 min on 4 vCPUs (AMD EPYC).", "Together these used 6.9 vCPU-hours.", "These runs were for 7 cuts of its faces together."]}}